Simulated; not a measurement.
{"property": "XPS core-level shifts at a defect", "host": "wurtzite AlN", "formula": "AlN", "space_group": "P6_3mc", "defect": "vanadium (V, which isn't a vacancy) on a site of Al", "symbol": "V_Al(+2)", "charge": 2, "series": ["Core-level shifts of the host's atoms around a guest on a site of Al in wurtzite AlN"], "method": "Every value is calculated by DFT, and not measured, in the plane-wave PAW program VASP 6.6.1. The cell has 160 sites, on a lattice from r²SCAN in our DFT code, with one mean-value k-point, a cutoff of 410 eV and the PAW files Al_GW, N and V_sv. The start is the lowest state of this charge in an earlier search of many sites, shapes and spins, in r²SCAN and HSE06. Its relaxation is in the meta-GGA r²SCAN, as a closed shell. That state's bonds, charges and core levels are used to choose at most three atoms, within 5.5 Å of the defect. On that structure, r²SCAN, the screened hybrid HSE06 and the GGA PBEsol give each one's binding energy as the difference of two total energies (ΔSCF), without and with a whole core hole. Its electron leaves the cell, the valence electrons relax, and the atoms and the other core electrons are held. The hole has no spin, and there is no spin–orbit coupling. Such an energy holds a constant of the PAW file, so only its shift is given, from a reference in the same supercell. Our own code aligns each cell with the perfect one by its far atoms' core levels, and takes out the potential of a charged defect's images, as Kumagai and Oba's point charges (Phys. Rev. B 89, 195205) in the crystal's calculated static permittivity. Bader charges are from critic2, with the smooth valence density summed in the whole density's basins, so they can differ from all-electron ones. The warm-ups start from neutral atoms' density, which in a charged cell draws a harmless warning from VASP's mixer (BRMIX).", "definitions": "A positive shift is to a higher binding energy. It's that between two peaks of one sample, with one Fermi level, in the limit of few defects. A defect that moves the Fermi level also moves all the peaks together, which isn't counted. A charged defect's own potential is counted, with no screening by free carriers or by a nearby defect of the other sign. The initial-state part is from the Kohn–Sham core level in the ground state, and the screening part is the rest, which is negative where the electrons screen the hole better than at the reference. The final state is the one that an SCF with a closed shell reached, and there are no satellites, widths or intensities. Few atoms lie beside a dilute defect, so a shift doesn't show that its peak could be seen. A small v is a vacancy.", "lab_check": "This method missed its lab check, whose mark was a mean miss of 25%. On 36 shifts of a host's atom with one or two known bonds changed, r²SCAN's mean miss was 0.63 eV, or 56% of the measured shifts' mean size (59% in HSE06 and 52% in PBEsol). Of the 34 that were measured at 0.3 eV or more, it gave 33 the right sign and 1 almost no shift, but it gave the smaller shift of Si–H in silicon the wrong sign. All are lines of O, C, Si, Ge or As, so no metal's line was checked, and none was measured at a lone defect in a bulk crystal. They are of the same bond at a surface, at an interface or in a film, where its strain, screening and charge differ. Our shift was too large in 13 of the 14 where our defect was charged (mostly O–H), and too small in 15 of the 22 where it was neutral. On 6 shifts between two forms of a guest, mostly in heavily doped or implanted samples, r²SCAN's mean miss was 2.55 eV (89%), with every sign right. Most of that miss is from two shifts in SiO₂ between forms of opposite charge, which it made about 2.5 times too large.", "known_error": "In our tests in r²SCAN, a cell about twice as large moved 35 shifts at 16 charged defects by a mean 0.02 eV (1.5% of their mean size) and at most 0.08, and 12 shifts at 6 neutral ones by a mean 0.04 eV (6%) and at most 0.15, at a deep defect in silicon. A cutoff of 600 eV with harder PAW files for the light elements moved 20 shifts by a mean 0.01 eV (0.7%). Like atoms' core levels in the perfect cells differ by up to 0.04 eV, and mostly by under 0.01, so a shift of under 0.1 eV means little. Searching 47 defects again, with three times the random moves, found a state that was over 0.1 eV lower at 5 of their 154 stable charges (3%), all in oxides.", "notes": ["V's own line isn't given, as this defect is the reference for V's other forms in this crystal.", "In our tests on a few gas molecules, the frozen core of this PAW file for Al put two Al 2p shifts a mean 0.15 eV (12%) off all-electron ΔSCF's in PySCF."], "lines": [{"line": "N 1s", "atom": "N5", "which": "the N whose bonds the defect changes most, or one of several such, which is on or near a site of its own, 1.8 Å from the nearest part of the defect", "neighbours_in_r²SCAN": "1 V at 1.83 Å and 3 Al at 1.98 Å", "Bader_charge_in_r²SCAN_e": -1.94, "against": "the line of N in the perfect crystal", "shift_eV": {"r²SCAN": 1.87, "HSE06": 1.95, "PBEsol": 1.79}, "agreement_between_methods": "The three methods agree on the sign. They span 0.16 eV, or 9% of their mean size.", "parts_in_r²SCAN_eV": {"initial_state": 2.44, "screening": -0.57}, "alignment_and_images_included_in_r²SCAN_eV": 0.83, "reference_sites_in_r²SCAN": [{"neighbours": "4 Al at 1.89 to 1.90 Å", "Bader_charge_e": -2.4}]}, {"line": "Al 2p", "atom": "Al11", "which": "of the Al at and around the defect, the one with the largest initial-state shift, which is on or near a site of its own, 3.1 Å from the nearest part of the defect", "neighbours_in_r²SCAN": "4 N at 1.87 to 1.98 Å", "Bader_charge_in_r²SCAN_e": 2.4, "against": "the line of Al in the perfect crystal", "shift_eV": {"r²SCAN": 1.14, "HSE06": 1.17, "PBEsol": 1.11}, "agreement_between_methods": "The three methods agree on the sign. They span 0.06 eV, or 5% of their mean size.", "parts_in_r²SCAN_eV": {"initial_state": 1.19, "screening": -0.05}, "alignment_and_images_included_in_r²SCAN_eV": 0.8, "reference_sites_in_r²SCAN": [{"neighbours": "4 N at 1.89 to 1.90 Å", "Bader_charge_e": 2.4}]}], "structure_in_r²SCAN": {"shape": "One V lies on a 4-fold site of Al, with 4 N at 1.83 Å.", "largest_force_eV_per_Å": 0.02, "triplet_above_the_closed_shell_at_this_structure_and_k_point_eV": 2.48, "nearest_and_most_shifted_atoms": {"columns": "atom, x, y and z (Å from the defect's middle), Bader charge (e), and initial-state shift (eV; Al 2p and N 1s) from its own site in the perfect crystal, or for one of the defect's own atoms from its reference", "rows": ["V1 0.000 0.000 0.000 +1.94 –", "N2 0.000 1.741 -0.549 -1.95 +2.36", "N3 -1.509 -0.871 -0.549 -1.95 +2.36", "N4 1.510 -0.870 -0.548 -1.95 +2.36", "N5 0.001 0.000 1.829 -1.94 +2.44", "N6 0.000 -0.001 -3.055 -2.39 +1.04", "Al7 0.000 1.796 -2.536 +2.40 +1.17", "Al8 -1.556 -0.899 -2.536 +2.40 +1.17", "Al9 1.557 -0.899 -2.536 +2.40 +1.17", "Al10 1.602 -0.925 2.525 +2.40 +1.19", "Al11 -1.601 -0.925 2.526 +2.40 +1.19", "Al12 0.000 1.850 2.526 +2.40 +1.19", "Al13 -3.154 0.030 0.041 +2.40 +1.16", "Al14 -1.604 2.717 0.041 +2.40 +1.16", "Al15 1.605 2.717 0.042 +2.40 +1.16", "Al16 3.155 0.030 0.041 +2.40 +1.16"]}, "primitive_cell_Å": ["3.1071 0.0000 0.0000", "-1.5536 2.6908 0.0000", "0.0000 0.0000 4.9789"], "supercell_matrix": [[-4, 0, 0], [1, -2, 2], [2, 5, 0]], "nearest_image_Å": 12.4}, "run_times": ["r²SCAN relaxation in VASP, with core levels and a triplet's single point (160 atoms): 795 s on 16 vCPUs (Intel Xeon).", "r²SCAN relaxation of the perfect cell in VASP, with core levels (160 atoms): 205 s on 16 vCPUs (AMD EPYC).", "r²SCAN single point in VASP, and its Bader charges in critic2, 2 runs (160 atoms): 218 to 245 s each on 16 vCPUs (AMD EPYC, Intel Xeon).", "r²SCAN single points without a core hole and with each, in VASP, from a semilocal warm-up, 3 runs (160 atoms): 252 to 854 s each on 16 vCPUs (AMD EPYC, Intel Xeon).", "HSE06 single point without a core hole, in VASP, from a semilocal warm-up, 2 runs (160 atoms): 627 to 632 s each on 16 vCPUs (AMD EPYC, Intel Xeon).", "HSE06 single point with a core hole, in VASP, from a semilocal warm-up, 4 runs (160 atoms): 383 to 719 s each on 16 vCPUs (AMD EPYC).", "PBEsol single points without a core hole and with each, in VASP, from a semilocal warm-up, 3 runs (160 atoms): 89 to 410 s each on 16 vCPUs (Intel Xeon).", "PBEsol single point without a core hole, in VASP, from a semilocal warm-up (160 atoms): 59 s on 16 vCPUs (Intel Xeon)."]}